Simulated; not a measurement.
{"formula": "MgMnV2O6", "space_group": "Cm", "property": "band gap and magnetic moments under pressure", "method": {"name": "r²SCAN+U (U = 1.7 eV on Mn and 1 eV on V), from cells of slightly less and more volume with the shape and atoms relaxed, at 0 K", "program": "dft", "known_error": "In our tests of r²SCAN on nine mostly stiff crystals without moments, the gap's dE/d ln V was on average 1.0 eV from the measured one and its dE/dP 7 meV per GPa, though a soft crystal's error per GPa can be many times that, and those tests say nothing of a magnet's slopes."}, "notes": ["The remaining notes are on the crystal's structure and ground state.", "In our tests on oxides, the gap in r²SCAN with a U missed measured ones by 0.5 eV on average, and was about as often too wide as too narrow.", "r²SCAN+U can choose the wrong magnetic order, or give one to a crystal that really has none."], "caution": "Some of these results are doubtful; see the notes after them.", "values": {"gap_slope_with_pressure_meV_per_GPa": null, "gap_slope_with_log_volume_eV": null, "least_direct_gap_slope_with_log_volume_eV": null, "log_moment_slope_with_log_volume": 0.21, "hydrostatic_bulk_modulus_GPa": 125}, "structure": {"cell": {"a": 9.626, "b": 3.805, "c": 6.861, "beta": 88.57}, "sites": [["Mg", "2a", 0, 0, 0], ["Mn", "2a", 0.3959, 0, 0.297], ["V", "2a", 0.0609, 0, 0.5507], ["V", "2a", 0.3392, 0, 0.7582], ["O", "2a", 0.1671, 0, 0.832], ["O", "2a", 0.2351, 0, 0.4854], ["O", "2a", 0.4311, 0, 0.9991], ["O", "2a", 0.5095, 0, 0.5706], ["O", "2a", 0.893, 0, 0.7391], ["O", "2a", 0.9829, 0, 0.2965]], "relaxed_in": "r²SCAN+U (U = 1.7 eV on Mn and 1 eV on V)", "starting_structure": "a calculated one from the Materials Project"}, "ground_state": {"method": "r²SCAN+U", "program": "dft", "energy_above_hull_meV_per_atom": 82, "band_gap_eV": 1.38, "magnetic_order": "antiferromagnetic"}, "notes_on_the_results": {"notes": ["With 2% less and more volume (steps of 0.02 in ln V), and the shape and atoms relaxed, in the same magnetic order, the pressure changes by +2.62 and −2.40 GPa, which is a bulk modulus of 125 GPa. Each 1% of volume changes a by 0.37%, b by 0.24% and c by 0.39%, and the angles too.", "The r²SCAN+U gap changes by −37 meV when squeezed and by +51 meV when stretched. Those make no single slope. The squeezed side alone gives a dE/d ln V of 1.85 eV and the stretched side 2.56, and neither counts as a result.", "The least direct gap changes by −35 meV when squeezed and by +54 meV when stretched. Those make no single slope. The squeezed side alone gives a dE/d ln V of 1.73 eV and the stretched side 2.72, and neither counts as a result.", "The integral of the spin density's size, which is 0.72 μB per atom, changes by −0.41% when squeezed and by +0.42% when stretched, so d ln m/d ln V is 0.21.", "The remaining notes are on the crystal's structure and ground state.", "Another structure of this formula, one from the Materials Project in space group Cm too but with its atoms arranged differently, lies 26 meV per atom below the crystal."]}, "run_times": {"this_property": ["r²SCAN+U relaxation in a fixed cell, 9 runs (20 atoms, 168 k-points, spin-polarised): from 65 s (2 steps) to 4.0 min (6 steps) on 16 vCPUs (AMD EPYC), summing to 24 min.", "r²SCAN+U single point with band energies, 3 runs (20 atoms, 168 k-points, bands at 96 k-points, spin-polarised): 52 to 69 s each on 16 vCPUs (AMD EPYC), summing to 2.9 min.", "Together these used 7.1 vCPU-hours."]}}